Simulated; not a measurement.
{"formula": "HfCuAu", "space_group": "I4mm", "property": "electric field gradients and quadrupole couplings", "method": {"name": "r²SCAN", "program": "dft", "known_error": "These runs use the DFT code's usual PAW data, as the ground state did."}, "notes": ["The gradients are for atoms at rest. Vzz is the tensor's principal value of largest size. A coupling is the size of eQVzz/h, for the isotope's tabulated quadrupole moment Q (Stone, IAEA, INDC(NDS)-0833, 2021).", "Spin–orbit coupling is left out, which can move the gradients at and beside Hf and Au. In our tests it moved some heavy elements' by next to nothing, and Bi's in Bi₂Se₃ by over half.", "The gradients are those of the magnetic state, whose order, uneven filling of the orbitals or slight distortion can give a site a gradient or an asymmetry that the structure's symmetry forbids. Where it makes a site's atoms differ, the largest is given. An NQR line leaves out the hyperfine field of that order, which would split it."], "caution": "Some of these results are doubtful; see the notes after them.", "structure": {"cell": {"a": 3.411, "c": 8.601}, "sites": [["Hf", "2a", 0, 0, 0], ["Cu", "2a", 0, 0, 0.3333], ["Au", "2a", 0, 0, 0.6774]], "relaxed_in": "r²SCAN", "starting_structure": "a calculated one, made by putting other elements into a structure from the Materials Project or the Crystallography Open Database and relaxing it with the learned potential PET-OMat"}, "values": {"sites": {"Hf": {"Vzz_1e21_V_per_m2": 2.8, "asymmetry": 0.0, "isotope": "177Hf", "quadrupole_coupling_size_MHz": 228, "highest_NQR_line_MHz": 48.9}, "Cu": {"Vzz_1e21_V_per_m2": 1.44, "asymmetry": 0.0, "isotope": "63Cu", "quadrupole_coupling_size_MHz": 7.66, "highest_NQR_line_MHz": 3.83}, "Au": {"Vzz_1e21_V_per_m2": -4.95, "asymmetry": 0.0, "Vzz_axis": "along c (along its bonds to Cu and Hf)", "isotope": "197Au", "quadrupole_coupling_size_MHz": 65.5, "highest_NQR_line_MHz": 32.7}}}, "ground_state": {"method": "r²SCAN", "program": "dft", "energy_above_hull_meV_per_atom": 64, "magnetic_order": "ferromagnetic", "kind_of_order_is_decided_in_this_method": false}, "notes_on_the_results": {"notes": ["By Löwdin's projections in the DFT code, Au's d orbitals hold 9.52 electrons, and dxy + dx²−y² − (dxz + dyz)/2 − dz² is +0.08, with z along the axis of Vzz. These counts move charge from anions to cations, so they compare only between sites with like neighbours, and to about 0.03 electron. A positive imbalance makes Vzz more positive, but uneven p orbitals, which aren't counted, often outweigh it.", "The gradient at Au is less sure than the known error says. Those of linear gold(I) were 11 to 38% too small, and those of square-planar gold(III) up to 1.9 mm/s off, most of all where the measured one is near zero.", "At Hf and Cu, a coarser mesh of k-points may change the gradient by up to a quarter, or by 0.04 × 10²¹ V/m² where it is small.", "The remaining notes are on the crystal's structure and ground state.", "The magnetic order is undecided, since a rougher run with opposed spins, which are slight within the atomic spheres, ended near or below parallel spins and wasn't followed up. DFT often gives a metal weak moments that the real one lacks, so this one's may not be real."]}, "run_times": {"this_property": ["r²SCAN single point with electric field gradients (3 atoms, 21,952 k-points, spin-polarised): 71 s on 16 vCPUs (Intel Xeon).", "r²SCAN single point with electric field gradients on a coarser k-mesh as a check (3 atoms, 7,776 k-points, spin-polarised): 5.7 min on 4 vCPUs (Intel Xeon).", "r²SCAN single point (3 atoms, 4,608 k-points, spin-polarised): 2.7 min on 4 vCPUs (AMD EPYC).", "Together these used 52 vCPU-minutes."]}}